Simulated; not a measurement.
{"formula": "Ba2Pd5Ge4", "space_group": "Cmce", "property": "orbital make-up of the electronic states", "method": {"name": "r²SCAN, with Löwdin's projections of the states", "program": "our DFT code", "known_error": "In our tests on 61 crystals, our DFT code and VASP agreed within 0.05 eV on a centre and 1 point on a share nine times in ten, but another choice of orbitals often changes a share by 10 to 60% of itself, and typically moves a centre by 0.1 eV, or by 0.3 for an early metal's d and 0.7 for a metal's p."}, "notes": ["Our DFT code projects the states on free atoms' orbitals, made orthogonal by Löwdin's method, and our own script averages over energy, so counts and shares are approximate.", "A shell's centre is the mean energy of the middle 80% of its filled states, over all its element's atoms, and its marks are the means around their 10% and 90% points. Its count includes its share of the bonds, so a formally empty shell has one too.", "Energies are from the Fermi level, and states are counted down to −12 eV, or −17 for Ba 5p, Ge 4s and Ge 4p. A shell may have gaps between its marks, so its centre is a mean and needn't be a level. Weight in a distant band can pull a mark far out, and the centre too.", "Densities of states are of both spins, and are converged to about 5%, except beside narrow peaks and in dips. Those at the Fermi level are averaged over about 0.1 eV, so beside a steep edge they take in its tail.", "The rest of the states lies in shells that aren't named, such as most elements' outer s, or in no orbital, as between the atoms. Most metals' empty p shells aren't projected on, so their neighbours' counts and shares take in part of that weight.", "The empty d shell of Ba is projected on for the shares, and not for the counts.", "The d shell of Ba is wide enough to take in part of the neighbours' states, so its weight at the Fermi level can be too high.", "These states are calculated without spin–orbit coupling, which would split Ba 5p."], "caution": "The crystal's structure or ground state is in some doubt; see the notes after the results.", "values": {"filled_shells": {"Ba 5p": {"electrons_per_atom": 6.0, "centre_eV": -13.9, "lower_mark_eV": -14.1, "upper_mark_eV": -13.2}, "Pd 4d": {"electrons_per_atom": 9.3, "centre_eV": -3.43, "lower_mark_eV": -5.0, "upper_mark_eV": -2.0}, "Ge 4s": {"electrons_per_atom": 1.5, "centre_eV": -8.86, "lower_mark_eV": -10.5, "upper_mark_eV": -2.8}, "Ge 4p": {"electrons_per_atom": 3.0, "centre_eV": -3.21, "lower_mark_eV": -6.2, "upper_mark_eV": -0.7}}, "states_at_the_fermi_level_per_eV_per_atom": 0.37, "mean_states_per_eV_per_atom_in_ranges_from_the_fermi_level": {"−1.5 to 0 eV": 0.42, "−0.3 to 0 eV": 0.39, "0 to 0.3 eV": 0.35, "0 to 1.5 eV": 0.39}, "shares_at_the_fermi_level_percent": {"Ge 4p": 38, "Pd 4d": 26, "Ba 5d": 20, "Ge 4s": 5, "the rest": 11}, "states_at_the_fermi_level_per_eV_per_atom_of_its_element": {"Ba 5d": 0.41, "Pd 4d": 0.22, "Ge 4s": 0.051, "Ge 4p": 0.39}}, "structure": {"cell": {"a": 11.092, "b": 14.227, "c": 5.894}, "sites": [["Ba", "8f", 0, 0.1431, 0.4642], ["Pd", "4a", 0, 0, 0], ["Pd", "8e", 0.25, 0.0241, 0.25], ["Pd", "8e", 0.25, 0.2269, 0.25], ["Ge", "16g", 0.1695, 0.1238, 0.9403]], "relaxed_in": "r²SCAN", "starting_structure": "a measured one from the Crystallography Open Database"}, "ground_state": {"method": "r²SCAN", "program": "our DFT code", "energy_above_hull_meV_per_atom": 0, "magnetic_order": "none"}, "notes_on_the_results": {"notes": ["Within 1.5 eV of the Fermi level the density of states, per eV and atom and averaged over about 0.1 eV, is highest (0.68) at −1.05 eV. It stays above half of that from −1.23 to −0.58 eV. Within 1.5 eV of the Fermi level it is lowest (0.24) at −0.45 eV.", "The remaining notes are on the crystal's structure and ground state.", "Learned potentials relaxed some other structures of this formula and put them higher, and DFT didn't calculate them, so one may still be lower."]}, "run_times": {"this_property": ["Our DFT code, r²SCAN single point with density of states, 2 runs (22 atoms, 96 k-points, 704-point k-mesh for the density of states): 90 to 91 s each on 16 vCPUs (AMD EPYC).", "Of these, the runs added for the analysis of the shells (methods run: r²SCAN) used 24 vCPU-minutes.", "Of these, the runs added for the analysis of the Fermi level (methods run: r²SCAN) used 24 vCPU-minutes.", "A calculation may also rest on runs that weren't added for it."]}}